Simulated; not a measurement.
{"material": "amorphous Ga₂₃Te₇₇", "nominal_atomic_percent": {"Ga": 23.0, "Te": 77.0}, "how_its_cells_were_made": "A learned potential (a NEP) cooled 6 melts of about 100 atoms (starting temperature 1200 K) at 0.7 K/ps, under 0.3 GPa, and another, PET-MAD, annealed them. VASP, in r²SCAN+rVV10 without spin, then relaxed each glass's atoms and volume at 0 K. The melts were cooled under a load, which was chosen to bring six trial glasses near their measured densities. So fast a quench leaves more disorder than a real glass has, and the composition may really crystallise or unmix.", "cell": "Number 5 of 6. One cell's values scatter about the glass's.", "atoms_in_the_cell": {"Ga": 22, "Te": 75}, "structure": {"method": "A learned potential's quench, last relaxed in r²SCAN+rVV10 by our DFT code.", "cubic_cell_side_angstrom": 14.975, "positions_angstrom": {"Ga": [[5.45, 9.14, 4.82], [11.53, 12.61, 7.79], [12.32, 5.94, 4.84], [0.58, 12.71, 8.04], [3.09, 2.93, 5.27], [6.72, 9.77, 13.42], [3.74, 2.06, 1.72], [3.77, 8.13, 11.0], [13.26, 13.62, 14.44], [1.18, 7.87, 14.68], [0.42, 1.63, 13.1], [1.12, 5.72, 6.87], [13.19, 14.89, 6.11], [6.65, 4.5, 1.8], [10.35, 10.6, 14.91], [14.19, 5.6, 12.86], [3.69, 10.18, 0.7], [2.32, 13.64, 14.65], [10.23, 4.22, 6.53], [10.19, 7.05, 1.98], [8.57, 3.86, 12.05], [14.86, 9.08, 6.48]], "Te": [[11.96, 0.92, 14.64], [14.22, 2.27, 10.69], [9.65, 12.76, 11.87], [8.36, 3.68, 8.21], [8.69, 7.71, 4.14], [5.69, 2.63, 5.31], [2.55, 12.12, 9.65], [10.05, 4.17, 14.23], [0.45, 0.23, 7.37], [5.0, 6.51, 9.21], [14.85, 5.77, 0.37], [9.72, 9.83, 10.53], [13.02, 7.8, 12.11], [4.1, 4.59, 1.43], [1.78, 1.77, 3.45], [6.92, 5.29, 4.45], [4.51, 6.81, 4.23], [1.79, 9.06, 1.93], [6.47, 12.26, 14.34], [1.42, 8.74, 10.0], [3.12, 14.68, 10.47], [2.23, 8.12, 7.17], [14.34, 2.17, 0.41], [8.9, 12.57, 0.87], [7.73, 2.17, 1.34], [9.43, 11.09, 7.76], [5.36, 8.2, 0.07], [6.05, 9.6, 7.34], [8.77, 1.52, 10.94], [9.43, 5.45, 10.03], [11.25, 0.32, 8.14], [12.93, 1.31, 3.94], [7.27, 10.12, 3.15], [13.4, 11.73, 9.4], [5.88, 0.97, 3.03], [8.92, 0.09, 13.34], [6.16, 12.21, 6.33], [14.15, 7.72, 4.24], [10.95, 14.86, 2.5], [11.71, 9.1, 1.57], [5.1, 11.93, 2.1], [13.83, 5.8, 8.28], [4.07, 0.6, 14.54], [9.63, 13.52, 4.65], [12.55, 12.38, 5.32], [4.17, 14.14, 6.6], [1.38, 13.41, 2.09], [3.73, 11.16, 4.56], [5.28, 0.4, 8.78], [8.71, 0.72, 6.11], [12.94, 3.87, 6.43], [5.66, 10.01, 11.02], [8.23, 6.12, 0.34], [11.48, 4.89, 2.64], [14.04, 12.1, 1.42], [5.13, 3.97, 10.31], [0.35, 11.54, 5.63], [2.66, 2.86, 12.87], [0.82, 5.47, 4.25], [9.2, 8.88, 13.28], [10.4, 6.92, 6.41], [0.4, 13.97, 12.84], [6.18, 4.51, 12.76], [12.65, 14.95, 10.61], [9.51, 2.95, 4.39], [13.01, 9.14, 8.28], [2.57, 3.67, 7.65], [12.34, 3.92, 11.99], [3.36, 6.82, 13.28], [7.63, 13.14, 8.67], [11.97, 11.7, 13.08], [7.54, 7.83, 10.11], [1.44, 5.13, 11.45], [0.16, 9.45, 12.73], [3.35, 11.51, 13.47]]}}, "density": {"method": "The volume that VASP's r²SCAN+rVV10 gave after the learned potential's quench.", "known_error": "It was about 4% under the measured density in 32 chalcogenide glasses and films.", "g_per_cm3": 5.49}, "thermal_conductivity": {"method": "Calculated by the harmonic theory of Allen and Feldman, in r²SCAN+rVV10 without spin, by our plane-wave PAW DFT code. That relaxed the cell's atoms again at its volume, to 0.003 eV/Å, and found its force constants by perturbation theory, at 420 eV and Γ. They were interpolated to 4×4×4 wavevectors. The long-ranged forces of the Born charges are left out in this cell, where the filled and empty levels at that k-point, which may be a defect's, lie within 0.5 eV, and the levels there are smeared by 0.05 eV. A mode's diffusivity sums its couplings to the others by the heat flux, and we gave that sum's delta function a Gaussian's standard deviation of 0.3 meV, which is four spacings of the lower half of the modes. The modes have Bose–Einstein statistics, and the structure is frozen at every temperature. Anharmonicity, the long free paths of sound waves, any electrons' heat and a film's interfaces are left out.", "known_error": "It usually reads low, and it failed its check on changes. For about 35 chalcogenide glasses and films at room temperature, it gave a median of about 0.75 of the measured value, and 0.6 to 1.15 for eight in ten. Most bulk selenides read about 0.7, as did Ge₂Sb₂Te₅, the best-measured film, while one laboratory's films and two Te-rich glasses mostly read high. It followed the changes among bulk Ge–Ga–Se glasses, but among like tellurides it did worse than assuming none. Other temperatures are unchecked, and many such glasses soften or crystallise below 600 K.", "at_300_k_w_per_m_k": 0.112, "along_x_y_and_z_at_300_k_w_per_m_k": [0.122, 0.113, 0.102], "by_temperature_w_per_m_k": {"100 K": 0.106, "150 K": 0.11, "200 K": 0.111, "250 K": 0.112, "300 K": 0.112, "400 K": 0.113, "500 K": 0.113, "600 K": 0.113}}, "run_times": ["r²SCAN+rVV10 relaxation, perturbation theory and Allen–Feldman sums in our DFT code (97 atoms): 4,819 s on 16 vCPUs (AMD EPYC)."]}